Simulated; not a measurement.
{"formula": "Ba4Ag3Ge20", "space_group": "Pm-3n", "property": "sound speeds, the Debye temperature, and rough estimates of the thermal conductivity", "method": {"name": "Christoffel's equation for sound, starting from the crystal as relaxed in revTPSS", "program": "VASP 6.6.1", "in_general": "The elastic constants, from strained cells in the ground state's own method, give the speeds and the Debye temperature. Cahill's model gives the conductivity of a glass, and Slack's formula a rough one for the crystal, with no scattering calculated and the anharmonicity guessed from Poisson's ratio. In our test on 51 measured crystals, with r²SCAN's elastic constants, Slack's was typically off by a factor of 2.6, either way. The ground state's own program gives the stresses. Our own scripts fit the elastic constants to them, and apply the published formulas."}, "structure": {"cell": {"a": 10.823}, "sites": [["Ba", "2a", 0, 0, 0], ["Ba", "6c", 0.25, 0, 0.5], ["Ag", "6d", 0.25, 0.5, 0], ["Ge", "16i", 0.183, 0.183, 0.183], ["Ge", "24k", 0, 0.1155, 0.3076]], "relaxed_in": "revTPSS", "starting_structure": "a calculated one from the Materials Project"}, "values": {"longitudinal_sound_speed_of_a_polycrystal_in_km/s": null, "shear_sound_speed_of_a_polycrystal_in_km/s": null, "Debye_mean_of_the_sound_speeds_in_km/s": null, "highest_sound_speed_in_any_direction_in_km/s": null, "lowest_sound_speed_in_any_direction_in_km/s": null, "acoustic_impedance_of_a_polycrystal_in_MRayl": null, "Debye_temperature_from_the_elastic_constants_in_K": null, "least_lattice_thermal_conductivity_at_300_K_by_Cahill's_model_in_W/(m_K)": null, "lattice_thermal_conductivity_at_300_K_by_Slack's_formula_in_W/(m_K)": null}, "notes_on_the_results": {"notes": ["Sound, from the elastic constants by VASP's revTPSS: not settled, since a strained cell's calculation failed."]}, "run_times": {"this_calculation": ["The learned potential PET-OMat, finite-difference Hessian to precondition DFT's relaxation, 2 runs (54 atoms): 19 s each on 4 vCPUs (AMD EPYC).", "VASP, revTPSS relaxation in a fixed cell for the elastic constants, unfinished (54 atoms, 6×6×6 k-mesh): 5.0 h on 32 vCPUs (Intel Xeon).", "Together these used 160 vCPU-hours."]}}